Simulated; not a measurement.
{"formula": "TaVO5", "space_group": "Pnma", "property": "vacancy", "of": {"defect": "V vacancy", "charge": 0}, "method": {"name": "r²SCAN supercell, relaxed in a fixed cell", "program": "dft", "known_error": "In 25 pure metals the vacancy's energy was 0.3 eV from the measured one on average and up to 1.1 eV off, and five vacancies other than O's in compounds with a gap were 0.2 to 1.1 eV too low; no alloy or metallic compound was checked, and of magnetic compounds only two oxides, whose O vacancies were 0.3 and 0.9 eV too high."}, "notes": ["Those differ slightly, which adds to the error of any difference between the runs, and can by itself fail a check.", "It is in a supercell of 112 atoms that repeats every 13.1 Å.", "In the compound the chemical potential of V is at most its element's, and wherever it is lower, the vacancy costs less by as much.", "Only the neutral defect was calculated, though in a crystal with a gap a charged one may cost less.", "The values leave out spin–orbit coupling.", "The remaining notes are on the crystal's structure and ground state.", "In our tests on thirteen oxides of pentavalent V, the gap in r²SCAN was from 13% narrower than the measured one to 30% wider, and more often wider."], "structure": {"cell": {"a": 11.895, "b": 5.55, "c": 6.974}, "sites": [["Ta", "4c", 0.0586, 0.25, 0.1573], ["V", "4c", 0.3456, 0.25, 0.9702], ["O", "4a", 0, 0, 0], ["O", "4c", 0.2046, 0.25, 0.0275], ["O", "4c", 0.423, 0.25, 0.1771], ["O", "8d", 0.1237, -0.0005, 0.342]], "relaxed_in": "r²SCAN", "starting_structure": "a measured one from the Crystallography Open Database"}, "values": {"formation_energy_with_its_atom_put_in_its_element_eV": 12.57, "the_same_with_no_atom_moved_eV": 17.81, "element_as": "bcc V (space group Im-3m)", "change_of_net_moment_muB": 1.0}, "ground_state": {"method": "r²SCAN", "program": "dft", "energy_above_hull_meV_per_atom": 0, "magnetic_order": "none"}, "notes_on_the_results": {"notes": ["Relaxing moves the nearest atoms: 4 O by between 0.37 Å inwards and 0.01 Å outwards. That counts only the distance from the site, and the whole move is up to 2.25 Å. The distances that shorten by 0.4 Å or more, to under 3.6 Å, are 2 O–O from 2.77 to 1.35 Å, 1 O–Ta from 4.34 to 3.04 Å, 1 O–Ta from 4.42 to 3.19 Å, 1 O–V from 5.47 to 3.42 Å, 1 O–O from 2.77 to 2.21 Å, 1 O–O from 4.61 to 2.74 Å and 3 more, which may include new bonds.", "The crystal's gap in r²SCAN is 2.56 eV, and the vacancy leaves 1.0 electrons in it, about 0.5 eV above the valence band. Its empty levels lie down to about 0.3 eV under the conduction band, and further filled levels lie up to about 0.1 eV above the valence band.", "A learned potential (PET-OMat) finds the crystal itself ready to distort, which may be its own error, so DFT started from the undistorted crystal. There was no general search for other minima, and one may be lower. Six further starting structures for DFT had a new bond or two between the vacancy's anions. One of those gave the lowest form. Also relaxed: the same site from a starting structure with bonded anions, 0.15 eV higher (its largest move is O's 3.10 Å, its shortest new contact is O–O at 1.31 Å and its highest filled level lies about 0.7 eV above the valence band); the same site from the undistorted crystal, 0.73 eV higher (its largest move is O's 0.81 Å and its shortest new contact is O–O at 1.20 Å); the same site from a starting structure with bonded anions, 1.39 eV higher (its largest move is O's 2.29 Å and its shortest new contact is O–O at 1.19 Å); the same site from a starting structure with bonded anions, 1.72 eV higher; the same site from a starting structure with bonded anions, 2.24 eV higher."]}, "run_times": {"this_property": ["The learned potential PET-OMat, relaxations of a supercell with a vacancy (111 atoms, 1 defect position): 5.8 min on 16 vCPUs (AMD EPYC).", "r²SCAN relaxation in a fixed cell, 15 runs (4 k-points): from 51 s (112 atoms, 7 steps) to 3.5 min (111 atoms, spin-polarised, 11 steps) on 16 vCPUs (AMD EPYC), summing to 37 min.", "r²SCAN single point, with its SCF unconverged, 3 runs (111 atoms, 4 k-points, spin-polarised): 11 to 15 min each on 16 vCPUs (AMD EPYC), summing to 38 min.", "r²SCAN single point, 3 runs (111 atoms, 4 k-points, spin-polarised): 5.0 to 29 min each on 16 vCPUs (AMD EPYC), summing to 61 min.", "r²SCAN single point (111 atoms, 4 k-points, spin-polarised): 17 min on 32 vCPUs (Intel Xeon).", "r²SCAN single point, 2 runs (28 atoms): 15 s (16 k-points) and 20 s (32 k-points) on 4 vCPUs (AMD EPYC).", "r²SCAN single point, 14 runs: from 53 s to 2.2 min (both of those: 111 atoms, 4 k-points, spin-polarised) on 16 vCPUs (AMD EPYC), summing to 17 min.", "Together these used 52 vCPU-hours.", "Its runs, timed or not, include those on the perfect crystal, but not any shared ones behind its element's energy."]}}